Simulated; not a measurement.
{"formula": "Na2CaRuO4", "space_group": "Imma", "property": "Mössbauer parameters", "of": {"nucleus": "99Ru"}, "method": {"name": "r²SCAN", "program": "dft", "known_error": "In our tests its isomer shifts missed 11 measured ones by 0.06 mm/s on average, of a range of 1.9."}, "notes": ["The parameters are for atoms at rest. Velocities are for the γ ray of 89.4 keV. The coupling is eQVzz, for the excited level's tabulated quadrupole moment Q of +231 mb (Stone, IAEA, INDC(NDS)-0833, 2021).", "The hyperfine field rests on the calculated magnetic order, leaves out its orbital and dipolar parts, which can be as large, and isn't given as a value. In our tests on two oxides, with parallel spins, it was 0.9 and 2.9 times the measured one.", "The isomer shift is against Ru metal, from the density at the nucleus by a straight line that is fitted to the measured shifts of 11 sites. Four of those are complex ions, which we calculated in salts of our own choice. We haven't compared this nucleus's calculated couplings with measured ones.", "The gradients are those of the magnetic state, whose order, uneven filling of the orbitals or slight distortion can give a site a gradient or an asymmetry that the structure's symmetry forbids.", "The gradient at Ru depends on how its open d shell is filled, which spin–orbit coupling, left out here, can change. In our tests on four salts of Fe with nearly degenerate d orbitals, the splittings were mostly 1.6 to 3 times too large.", "The remaining notes are on the crystal's structure and ground state.", "r²SCAN can choose the wrong magnetic order, or give one to a crystal that really has none."], "caution": "The crystal's structure or ground state is in some doubt; see the notes after the results.", "values": {"sites": {"Ru": {"isomer_shift_mm_per_s": -0.32, "quadrupole_coupling_mm_per_s": 0.54, "Vzz_1e21_V_per_m2": 7.02, "asymmetry": 0.04, "Vzz_axis": "towards a neighbouring O", "contact_hyperfine_field_T": null}}}, "structure": {"cell": {"a": 6.428, "b": 6.54, "c": 9.1}, "sites": [["Na", "4a", 0, 0, 0], ["Na", "4c", 0.25, 0.25, 0.25], ["Ca", "4b", 0, 0, 0.5], ["Ru", "4d", 0.25, 0.25, 0.75], ["O", "8h", 0, 0.0442, 0.7494], ["O", "8i", 0.2447, 0.25, 0.5328]], "relaxed_in": "r²SCAN", "starting_structure": "a calculated one from the Alexandria database"}, "ground_state": {"method": "r²SCAN", "program": "dft", "energy_above_hull_meV_per_atom": 25, "magnetic_order": "antiferromagnetic"}, "notes_on_the_results": {"notes": ["At Ru the calculation gives a contact hyperfine field of size 34.6 T.", "By Löwdin's projections, Ru's d orbitals hold 6.26 electrons, and dxy + dx²−y² − (dxz + dyz)/2 − dz² is +0.53, with z along the axis of Vzz. These counts move charge from anions to cations, so they compare only between sites with like neighbours, and to about 0.03 electron. A positive imbalance makes Vzz more positive, but uneven p orbitals, which aren't counted, often outweigh it.", "The remaining notes are on the crystal's structure and ground state.", "Without a U, the gap in r²SCAN of a compound with moments on an open d shell can be several times too narrow.", "The ground state leaves out spin–orbit coupling, which is strong on Ru, and can change or remove the moments, and with them the order and any gap."]}, "run_times": {"this_property": ["r²SCAN single point with electric field gradients (32 atoms, 96 k-points, spin-polarised): 20 s on 16 vCPUs (Intel Xeon).", "r²SCAN single point (32 atoms, 96 k-points, spin-polarised): 36 s on 16 vCPUs (Intel Xeon).", "Together these used 15 vCPU-minutes."]}}